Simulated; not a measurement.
{"formula": "CeTe2S", "space_group": "Cmcm", "property": "electric field gradients and quadrupole couplings", "method": {"name": "r²SCAN+rVV10", "program": "dft", "known_error": "In our tests on 74 crystals, none a known magnet or with a U, 83 quadrupole couplings lay typically 10% from the measured ones, but small ones can be far off, and in four salts with nearly degenerate d orbitals Fe's Mössbauer splittings were mostly 1.6 to 3 times too large."}, "notes": ["The gradients are for atoms at rest. Vzz is the tensor's principal value of largest size. A coupling is the size of eQVzz/h, for the isotope's tabulated quadrupole moment Q (Stone, IAEA, INDC(NDS)-0833, 2021). A site's number counts its element's sites in the structure's order.", "Spin–orbit coupling is left out, which can move the gradients at and beside Ce and Te. In our tests it moved some heavy elements' by next to nothing, and Bi's in Bi₂Se₃ by over half.", "The gradients are those of the magnetic state, whose order, uneven filling of the orbitals or slight distortion can give a site a gradient or an asymmetry that the structure's symmetry forbids. Where it makes a site's atoms differ, the largest is given. An NQR line leaves out the hyperfine field of that order, which would split it.", "The remaining notes are on the crystal's structure and ground state.", "r²SCAN leaves the 4f electron of trivalent Ce at the Fermi level, which can make an insulator a metal. A partly filled 4f shell has several states in r²SCAN, and a calculation can end in one that is up to 0.1 eV per atom above the lowest.", "r²SCAN+rVV10 can give a metal moments that are too large, or that the real one lacks, and can choose the wrong order."], "caution": "Some of these results are doubtful; see the notes after them.", "values": {"sites": {"Ce": {"Vzz_1e21_V_per_m2": null}, "Te1": {"Vzz_1e21_V_per_m2": -57.5, "asymmetry": 0.07}, "Te2": {"Vzz_1e21_V_per_m2": -57.2, "asymmetry": 0.07}, "S": {"Vzz_1e21_V_per_m2": -3.55, "asymmetry": 0.0, "Vzz_axis": "along b (towards a neighbouring Ce)", "isotope": "33S", "quadrupole_coupling_size_MHz": 5.96, "highest_NQR_line_MHz": 2.98}}}, "structure": {"cell": {"a": 4.247, "b": 24.972, "c": 4.245}, "sites": [["Ce", "4c", 0, 0.1823, 0.25], ["Te", "4c", 0, 0.5754, 0.25], ["Te", "4c", 0, 0.9246, 0.25], ["S", "4c", 0, 0.2953, 0.25]], "relaxed_in": "r²SCAN+rVV10", "starting_structure": "a calculated one from the Alexandria database"}, "ground_state": {"method": "r²SCAN+rVV10", "program": "dft", "energy_above_hull_meV_per_atom": 0, "magnetic_order": "antiferromagnetic", "kind_of_order_is_decided_in_this_method": false}, "notes_on_the_results": {"notes": ["In 10²¹ V/m², Vzz comes out as −4.89 (asymmetry 0.01) at Ce. That isn't given as a value, since the f shell may be partly filled, and this calculation can't be relied on for which of its orbitals are filled.", "By Löwdin's projections, S's p orbital along the axis of Vzz holds 1.61 electrons, and the two across it 1.56 each on average. These counts move charge from anions to cations, so they compare only between sites with like neighbours, and to about 0.03 electron. In our tests an imbalance of under 0.2 electron followed the gradient poorly.", "At Te1 and Te2, a coarser mesh of k-points may change the gradient by up to a quarter, or by 0.04 × 10²¹ V/m² where it is small.", "The remaining notes are on the crystal's structure and ground state.", "The magnetic order is undecided, since the states that were compared may fill their orbitals differently."]}, "run_times": {"this_property": ["r²SCAN+rVV10 single point with electric field gradients, with its SCF unconverged, 2 runs (16 atoms, 486 k-points, spin-polarised): 14 to 70 min each on 16 vCPUs.", "r²SCAN+rVV10 single point with electric field gradients (16 atoms, 486 k-points, spin-polarised): 60 min on 32 vCPUs (Intel Xeon).", "r²SCAN+rVV10 single point with electric field gradients (16 atoms, 216 k-points, spin-polarised): 38 min on 16 vCPUs (Intel Xeon).", "r²SCAN+rVV10 single point (16 atoms, 216 k-points, spin-polarised): 38 min on 16 vCPUs (Intel Xeon).", "Together these used 75 vCPU-hours."]}}